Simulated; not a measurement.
{"formula": "LiMgPO4", "space_group": "Pnma", "property": "the electronic and static permittivities, Born charges and optical vibrations at Γ", "method": {"name": "the dielectric response, starting from the crystal as relaxed in r²SCAN+rVV10", "program": "our DFT code", "run_in": "r²SCAN+rVV10", "as_run": ["Our DFT code calculated the response to a field by perturbation theory in r²SCAN, and the vibrations at Γ from displacements in r²SCAN+rVV10, for the relaxed crystal."], "by_quantity": ["birefringence: r²SCAN, of the electrons alone, at long wavelengths; in size", "electronic permittivity: r²SCAN", "refractive index: r²SCAN, of the electrons alone, at long wavelengths"], "in_general": "Perturbation theory gives the electronic permittivity and, except in most magnets, the Born charges. Where it can't take the ground state's functional, another stands in. Harmonic vibrations give the ions' part. Against measurements, r²SCAN's electronic permittivity was typically 5% off (HSE06's 2%), at worst 31% high or 66% low, and the top frequency 3%. Across 120 crystals, r²SCAN's static permittivity was typically 4% off below 20, and 21% above. Our DFT code gives the electrons' response and force constants. A repeat uses VASP. Our own scripts take slopes where runs give only forces or Berry phases, impose symmetry and sum rules, find the modes, and apply Gonze and Lee's formulas."}, "notes": ["Our DFT code calculated the response to a field by perturbation theory in r²SCAN, and the vibrations at Γ from displacements in r²SCAN+rVV10, for the relaxed crystal."], "values": {"electronic_permittivity": "2.59 (in r²SCAN)", "static_permittivity": 6.9, "refractive_index": "1.609 (in r²SCAN)", "birefringence": "0.019 (in r²SCAN)", "lowest_optical_vibration_at_Γ_in_cm⁻¹": 124, "highest_vibration_at_Γ_without_the_longitudinal_shift_in_cm⁻¹": 1153, "highest_vibration_at_Γ_with_the_longitudinal_shift_in_cm⁻¹": 1194}, "structure": {"cell": {"a": 10.078, "b": 5.867, "c": 4.664}, "sites": [["Li", "4a", 0, 0, 0], ["Mg", "4c", 0.2229, 0.25, 0.4816], ["P", "4c", 0.4062, 0.25, 0.9159], ["O", "4c", 0.0487, 0.25, 0.703], ["O", "4c", 0.4003, 0.25, 0.2424], ["O", "8d", 0.1657, 0.5425, 0.278]], "relaxed_in": "r²SCAN+rVV10", "starting_structure": "a measured one from the Crystallography Open Database"}, "notes_on_the_results": {"notes": ["Electronic permittivity ε∞, with the ions held: 2.57 along a, 2.57 along b and 2.63 along c, with a mean of 2.59. Well below the gap and above the vibrations, the mean gives a refractive index of 1.609, and the birefringence is 0.019.", "Born charges in e, as means over directions: Li +1.08 (principal values +0.78, +1.15 and +1.30), Mg +2.15, P +3.22, O1 −1.59 (principal values −2.15, −1.32 and −1.29), O2 −1.60 (principal values −2.35, −1.24 and −1.22), O3 −1.63 (principal values −2.21, −1.46 and −1.21).", "Static permittivity, with the ions free and the cell held: 6.77 along a, 6.95 along b and 6.99 along c, with a mean of 6.91. Of the 4.32 that the ions add to the mean, 0.43 comes from the vibration at 401 cm⁻¹ (kinetic energy 57% Mg, 26% O and 17% Li) and 0.39 from that at 395 cm⁻¹ (38% Mg, 32% Li and 31% O). The lowest vibration that adds 0.1 or more is at 217 cm⁻¹ (93% Li), and adds 0.33. The polar vibrations' mean frequency, weighted by what each adds and taken over inverse squares, is 331 cm⁻¹.", "Optical vibrations at Γ, without the longitudinal shift, run from 124 to 1153 cm⁻¹, and number 81. The lowest one's kinetic energy is 50% O, 28% P and 13% Li, and the highest one's 56% O and 42% P. With the field that a long polar wave brings, the highest frequency in any direction is 1194 cm⁻¹."]}, "run_times": {"this_calculation": ["Our DFT code, r²SCAN+rVV10 finite-difference Γ-point phonons with their ground state (28 atoms, 36 k-points): 94 s on 16 vCPUs (AMD EPYC).", "Our DFT code, r²SCAN DFPT permittivity and Born charges with their ground state (28 atoms, 36 k-points, further k-points of its own for the field's response): 17 s on 16 vCPUs (Intel Xeon).", "Together these used 30 vCPU-minutes."]}}